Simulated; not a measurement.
{"formula": "FeSbO4", "space_group": "Cmmm", "property": "band gap", "method": {"name": "HSE06, without phonons or spin–orbit coupling, but for the values that name the coupling", "program": "dft", "known_error": "In our tests on 44 magnetic insulators of 3d metals, HSE06 missed the measured gap, mostly an edge of absorption, by 0.7 eV on average, and was usually too wide."}, "notes": ["Whether the gap is direct is judged in the zone of the magnetic cell, which is twice as large as the crystal's primitive cell and folds its bands.", "Excitations within a partly filled d shell can absorb light far below this gap.", "That is with the moments along c, and is only an estimate, since a magnet's band edges may be other states in the two methods.", "The remaining notes are on the crystal's structure and ground state.", "r²SCAN+U can choose the wrong magnetic order, or give one to a crystal that really has none."], "structure": {"cell": {"a": 6.452, "b": 6.693, "c": 3.091}, "sites": [["Fe", "2a", 0, 0, 0], ["Sb", "2c", 0.5, 0, 0.5], ["O", "4h", 0.1968, 0, 0.5], ["O", "4i", 0, 0.3075, 0]], "relaxed_in": "r²SCAN+U (U = 2.5 eV on Fe)", "starting_structure": "a calculated one from the Materials Project"}, "values": {"band_gap_eV": 3.23, "gap_type": "direct", "least_direct_gap_eV": 3.23, "band_gap_with_spin_orbit_eV": 3.23, "sizes_of_the_largest_moments_within_atomic_spheres_μB": {"Fe": 4.08}}, "ground_state": {"method": "r²SCAN+U", "program": "dft", "energy_above_hull_meV_per_atom": 0, "band_gap_eV": 2.33, "band_gap_with_spin_orbit_eV": 2.33, "magnetic_order": "antiferromagnetic"}, "notes_on_the_results": {"notes": ["Spin–orbit coupling doesn't change the gap in r²SCAN+U on this structure, and so is taken not to change HSE06's."]}, "run_times": {"this_property": ["HSE06 single point with band energies (12 atoms, 50 k-points, bands at 6 k-points, spin-polarised): 21 s on 16 vCPUs (AMD EPYC)."]}}